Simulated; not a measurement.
{"formula": "Yb2Ru2O7", "space_group": "Fd-3m", "property": "magnetic ordering temperature, exchange couplings and magnons", "method": {"name": "r²SCAN linear response, with a classical Monte Carlo", "program": "The DFT code and UppASD 6.0.2", "known_error": "Our tests had too few crystals with such spins to give its error, but a weak ferromagnet's temperature can be over ten times too high."}, "notes": ["The spins are turned slightly, with all the electrons free to relax, and the energy is mapped on E = −Σ J e·e over pairs of unit vectors, so a positive J favours parallel spins.", "The response is on a k-mesh of 343 points, with 232 empty bands and a smearing of 0.1 eV.", "The Curie–Weiss temperature is much rougher than an ordering temperature, and can have the wrong sign where couplings compete.", "An element's sites are numbered as they come in the structure.", "The remaining notes are on the crystal's structure and ground state.", "r²SCAN binds trivalent Yb too weakly, by about 0.6 eV for each Yb atom beyond its usual error, and divalent YbCl₂ by 0.4, in our tests against measurement. It also puts Yb's filled 4f levels too high, which narrows the gap of a compound of divalent Yb or closes it.", "The magnetic orders were compared without spin–orbit coupling, which is strong on Ru, and can change which is lowest.", "r²SCAN can give a metal moments that are too large, or that the real one lacks, and can choose the wrong order."], "caution": "Some of these results are doubtful; see the notes after them.", "structure": {"origin_choice": 2, "cell": {"a": 10.084}, "sites": [["Yb", "16c", 0, 0, 0], ["Ru", "16d", 0.5, 0.5, 0.5], ["O", "8a", 0.125, 0.125, 0.125], ["O", "48f", 0.4139, 0.125, 0.125]], "relaxed_in": "r²SCAN", "starting_structure": "a calculated one from the Materials Project"}, "values": {"neel_temperature_K": null}, "measured": ["The measured magnetic order is antiferromagnetic, in a Γ5 pattern of both Ru and Yb, at 1.4 K, by neutron diffraction, on a powder (Ruiz Bustos et al., Journal of Alloys and Compounds, 2024).", "The measured Néel temperature of its Ru atoms is 83.5 K, by muon spin relaxation, on a powder (Ruiz Bustos et al., Journal of Alloys and Compounds, 2024).", "A real order can be non-collinear, or repeat over a longer distance than any of the few arrangements that are calculated."], "ground_state": {"method": "r²SCAN", "program": "dft", "energy_above_hull_meV_per_atom": 0, "magnetic_order": "antiferromagnetic", "kind_of_order_is_decided_in_this_method": false}, "notes_on_the_results": {"notes": ["These values belong to the calculated collinear order, which may well not be the real one, and another order would have others. With no atom moved, an order that alternates from cell to cell lies 71 meV per Yb or Ru atom lower than the order that the search found.", "Because of the f moments of Yb, none of the figures below is given as a value.", "An oxide or a halide without a gap is often a false metal, whose couplings can be far from the real crystal's.", "In this calculation it is a metal. Its spins are Yb 0.88 and Ru 2.00 μB, with what they induce around them. The moment on O2 (0.11 μB) counts as induced, and not as a spin. Spin–orbit coupling is left out, and the functional describes the f moments of Yb badly, so what follows may be far from the truth.", "The chief couplings in meV, each with the first atom's number of such neighbours and how their spins lie: Yb–Yb +0.5 (6 at 3.57 Å, 67% opposed); Yb–Ru +1.5 (6 at 3.57 Å, 33% opposed), +0.6 (6 at 6.18 Å, 33% opposed), 0.0 (6 at 6.18 Å, 33% opposed); Ru–Ru −19.7 (6 at 3.57 Å, 67% opposed), −0.9 (8 at 6.18 Å, opposed), −0.1 (4 at 6.18 Å, parallel), +2.2 (6 at 7.13 Å, parallel), −0.7 (6 at 7.13 Å, parallel).", "All of one atom's couplings add up to: Yb +3.19, Ru +59.0 meV. In such a sum each counts as positive where it favours this order. The model fades them out between 7 and 14 Å, and each sum is of the faded ones, though the chief couplings are given whole. Pairs that the crystal's symmetry relates have different couplings in this order, which no Heisenberg model on a rigid lattice would give. The couplings are therefore averaged, and then add up to: Yb +1.95, Ru +52.7 meV. In the model, parallel spins lie 34 meV per spin above this order, with the structure held.", "Cooled in UppASD, the model ends in a spiral or canted state, 0.30 meV per spin below this order. That gain is 2.1% of the cooled state's energy. In that state the Yb–Ru pairs at 3.57 Å that are parallel in this order have a mean cosine of +0.64, and the Yb–Ru pairs at 3.57 Å that are opposed in this order have a mean cosine of −0.53. That is for the averaged couplings. With those that were calculated, a small turn lowers this order's energy.", "In a classical Monte Carlo (UppASD) the cooled state orders at 54 K, against 193 K in mean field. That state isn't the collinear order that was calculated. The Curie–Weiss temperature is −329 K.", "The remaining notes are on the crystal's structure and ground state.", "The magnetic order is undecided, since the lowest states are too close to rank with confidence.", "The magnetic order is in doubt, since the runs that ranked the orders may have filled the orbitals differently.", "In its magnetic order, a distortion shifts atoms by up to 0.02 Å, which is averaged out in the structure that is given.", "With an open 4f shell on Yb, the crystal may really have a gap: in our tests r²SCAN left none in NaYbS₂, to which HSE06 gave 2.2 eV."]}, "run_times": {"this_property": ["r²SCAN single point (22 atoms, 75 k-points, spin-polarised, light settings): 2.7 min on 16 vCPUs (AMD EPYC).", "r²SCAN single point with exchange couplings (22 atoms, 7×7×7 k-mesh, spin-polarised): 72 min on 32 vCPUs (AMD EPYC).", "UppASD, classical Heisenberg Monte Carlo temperature scan with the model's ground state (8 spins and 1,472 couplings per cell, supercells of some thousands of spins): 22 s on 16 vCPUs (Intel Xeon).", "Together these used 39 vCPU-hours."]}}